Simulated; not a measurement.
{"property": "how strain changes a hop's barrier", "host": "monoclinic ZrO2", "formula": "ZrO2", "defect": "S on a site of O paired with a vacancy of O", "symbol": "S_O–v_O", "method": "Plane-wave PAW DFT, in a supercell of 144 sites with one k-point away from Γ, Gaussian smearing of 0.01 eV and no symmetry, at 0 K and without vibrations, dispersion or spin–orbit coupling. The starts are the lowest form and the highest saddle of the lowest path for long-range travel that a search with elastic bands had found in r²SCAN, without strain and with an older build. That path keeps the vacancy within 4.3 Å of the guest. r²SCAN relaxed the atoms to 0.005 eV/Å without strain, and to 0.01 at each strain of the series. The saddle, to twice those forces, came from a minimum-mode search that tested its curvature and order once but not its ends, and was mostly followed by relaxations across that mode and our own Newton steps along it. HSE06 and PBEsol each moved the atoms again, without strain. Each method has its own lattice and elastic constants, and its cutoff's middle is 570 eV in r²SCAN, 510 eV in HSE06 and 510 eV in PBEsol. Each relaxed cell was searched for lower electronic states. A strained one starts from the unstrained structure and magnetic order, so another form may come lower under strain. Dipoles come from the stress less the perfect supercell's, averaged over the defect's own symmetry. Charged formation energies have Kumagai and Oba's correction, with r²SCAN's static permittivity and its slope in the strain. Their dipoles take the band edge's own slope, in place of the program's estimated offset. A barrier is a plain difference of energies.", "known_error": "This kind missed its check against measurements. The main methods missed five measured migration volumes, all small, by 93% of their mean size on average. Only one was in a host with a gap, germanium, where r²SCAN has the right sign but over twice the size. No saddle's anisotropy was checked. A migration volume can depend on the supercell's size, mostly in oxides and Ge. In r²SCAN a larger supercell changed 13 of 77 migration volumes by over 10% and 0.5 Å³, with a median of 19% among those. Ten of them were among the 32 in oxides, and two among the five in Ge.", "definitions": "Strain and stress are positive in tension. The conventional cell's a lies along x and its b in the plane of x and y, and tensors are listed as xx, yy, zz, yz, xz and xy. The elastic dipole is minus the formation energy's slope in the strain, with the atoms' chemical potentials fixed. The relaxation volume is that energy's slope in the pressure, where 1 Å³ is 6.24 meV/GPa. It's the crystal's change of volume at a fixed number of sites. An atom's listed neighbours are only its nearest, and may leave out bonds that are over about a tenth longer. So these volumes and the series leave out the new site that a vacancy's atom may take elsewhere, which its formation volume and enthalpy would include. A charged defect's values depend on where its electrons go, and have the Fermi level tied to the valence band's top unless they name the conduction band. Where a strain splits either edge, dipoles and slopes take its mean. The barrier is the saddle's energy over the lowest form's, which needn't lie beside it, and leaves out the defect's formation. The migration dipole is the saddle's less the mean over the lowest form's orientations, and a positive migration volume means that pressure raises the barrier. Under biaxial strain the crystal is a film on the named plane with a free face, and under uniaxial stress a bar along the named direction with free sides, both by linear elasticity.", "notes": ["Another saddle on the path lay within 0.15 eV of this one, and could become the highest under strain.", "Another form lay within 0.15 eV of the lowest, and could fall below it under strain.", "Another path's top lay within 0.15 eV of this saddle, and could come lower under strain.", "This charge needn't be the stable one at a given Fermi level.", "Without strain, one such path runs only within one plane, or any equivalent one, and the search found none as low that spreads further."], "host_crystal": {"space_group": "P2_1/c", "a_b_c_Å": {"r²SCAN": [5.153, 5.225, 5.33], "HSE06": [5.15, 5.197, 5.323], "PBEsol": [5.128, 5.211, 5.296]}, "β_in_r²SCAN_degrees": 99.4, "volume_per_atom_Å3": {"r²SCAN": 11.8, "HSE06": 11.71, "PBEsol": 11.63}, "bulk_modulus_GPa": {"r²SCAN": 176, "HSE06": 203, "PBEsol": 170}, "elastic_constants_in_r²SCAN_GPa": {"C11": 320, "C12": 175, "C13": 88, "C15": 48, "C22": 399, "C23": 166, "C25": -6, "C33": 248, "C35": 9, "C44": 86, "C46": -10, "C55": 89, "C66": 130}, "band_gap_eV": {"r²SCAN": 4.15, "HSE06": 5.3, "PBEsol": 3.59}, "gap_under_pressure_meV_per_GPa": {"r²SCAN": 0.8, "HSE06": -3.6, "PBEsol": 6.0}}, "lowest_form": {"charge": 2, "net_spin_μB": 0, "structure_in_r²SCAN": {"point_group_within_0.1_Å": "1", "in_words": "One S lies between the sites, with 3 Zr at 2.46 to 2.59 Å, 5 O at 2.67 to 2.84 Å and 1 Zr at 2.75 Å. A site of O, which in the perfect crystal has 3 neighbours at a mean 2.09 Å, is empty, with 3 Zr at 2.15 to 2.33 Å from its middle. A site of O, which in the perfect crystal has 3 neighbours at a mean 2.09 Å, is empty, with 3 Zr at 2.26 to 2.36 Å from its middle. The host's other largest moves are Zr by 0.32 Å and O by 0.31 Å.", "nearest_atoms_Å": ["S 0.13 0.31 0.23", "Zr 1.54 -1.71 1.43", "Zr -1.58 1.05 1.96", "Zr 2.06 1.43 -1.07", "Zr -0.65 1.00 -3.44", "Zr -1.24 -1.49 -0.72", "O -0.62 0.10 3.59", "O -2.63 -0.19 0.35", "O 0.61 -2.38 -0.41", "O 2.76 -0.12 0.23", "O 0.15 2.20 2.32", "O 0.78 2.98 -0.47"]}, "Bader_charges_and_volumes_in_r²SCAN": "S -1.19 e and 23.2 Å³; the perfect host's O -1.34 e and 12.7 Å³; the perfect host's Zr +2.69 e and 10.0 Å³", "elastic_dipole_eV": {"r²SCAN": [12.6, 11.3, 9.8, 3.2, 2.5, 1.0], "HSE06": [12.2, 10.6, 10.6, 3.1, 2.8, 0.9], "PBEsol": [10.7, 11.2, 7.9, 2.9, 2.5, 1.1]}, "relaxation_volume_Å3": {"r²SCAN": 9.4, "HSE06": 8.5, "PBEsol": 7.9}, "relaxation_volume_with_the_Fermi_level_at_the_conduction_band_Å3": {"r²SCAN": 9.7, "HSE06": 7.3, "PBEsol": 9.8}}, "saddle": {"charge": 2, "net_spin_μB": 0, "structure_in_r²SCAN": {"point_group_within_0.1_Å": "1", "in_words": "One S has 4 Zr at 2.40 to 2.48 Å and 5 O at 2.72 to 2.84 Å, and lies 0.20 Å from a site of O, which in the perfect crystal has 4 neighbours at a mean 2.21 Å. One O lies between the sites, with 1 Zr at 2.08 Å, 1 Zr at 2.37 Å and 1 Zr at 2.60 Å. A site of O, which in the perfect crystal has 3 neighbours at a mean 2.09 Å, is empty, with 3 Zr at 2.17 to 2.24 Å from its middle. A site of O, which in the perfect crystal has 3 neighbours at a mean 2.09 Å, is empty, with 2 Zr at 2.05 to 2.15 Å and 1 Zr at 2.36 Å from its middle. The host's other largest moves are O by 0.33 Å, O by 0.31 Å and Zr by 0.30 Å.", "nearest_atoms_Å": ["S 2.10 0.03 -0.25", "O -0.81 -0.20 -0.07", "Zr -2.55 -1.41 0.99", "Zr 0.30 1.33 0.80", "Zr -2.28 1.61 -1.41", "Zr 0.72 -1.18 -1.92", "O 1.14 0.11 2.42", "Zr -0.07 -1.08 3.57", "Zr 2.62 -1.69 1.35", "Zr 3.12 1.74 -1.62", "O -0.11 -0.19 -3.55", "O 2.35 0.15 -2.96", "O 1.42 -2.64 -0.41", "O 1.38 2.72 -0.47", "O 4.27 -0.36 1.53"]}, "Bader_charges_and_volumes_in_r²SCAN": "S -1.12 e and 19.8 Å³; O -1.37 e and 15.8 Å³", "elastic_dipole_eV": {"r²SCAN": [13.3, 18.4, 16.8, -2.8, 6.0, -2.0], "HSE06": [14.8, 18.1, 19.9, -1.8, 5.2, -3.1], "PBEsol": [11.0, 18.0, 14.2, -3.5, 6.4, -1.4]}, "relaxation_volume_Å3": {"r²SCAN": 12.4, "HSE06": 13.2, "PBEsol": 10.1}, "relaxation_volume_with_the_Fermi_level_at_the_conduction_band_Å3": {"r²SCAN": 12.7, "HSE06": 12.0, "PBEsol": 12.1}}, "hop": {"largest_moves_between_its_ends": "O by (0.4, 0.9, -2.5) Å, Zr by (0.8, 0.0, -1.1) Å and S by (1.0, -0.4, 0.0) Å", "barrier_eV": {"r²SCAN": 2.36, "HSE06": 2.39, "PBEsol": 2.27}, "migration_dipole_eV": {"r²SCAN": [0.7, 7.1, 7.0, -2.8, 3.5, -2.0], "HSE06": [2.6, 7.5, 9.3, -1.8, 2.4, -3.1], "PBEsol": [0.2, 6.8, 6.3, -3.5, 4.0, -1.4]}, "migration_volume_Å3": {"r²SCAN": 3.0, "HSE06": 4.7, "PBEsol": 2.2}, "slopes_of_the_barrier": {"meV_per_%_of_biaxial_strain": {"(0 0 1)": {"r²SCAN": 4, "HSE06": -3, "PBEsol": 4}}, "meV_per_%_of_strain_under_uniaxial_stress": {"[1 0 0]": {"r²SCAN": 46, "HSE06": 28, "PBEsol": 53}}}, "classical_rates_with_an_assumed_prefactor_of_1e13_per_s": {"at_400_°C": {"log10_of_hops_per_s": {"r²SCAN": -4.7, "HSE06": -4.9, "PBEsol": -4.0}, "factor_at_1_GPa_of_pressure": {"r²SCAN": 0.72, "HSE06": 0.6, "PBEsol": 0.79}, "range_of_the_methods_in_decades": 0.9}}}, "agreement_of_the_methods": "Each of the defect's volumes and slopes has 3 methods. Of the 6 that aren't close to zero, they agree on every sign, and their range is a median 24% of the largest size.", "series_in_r²SCAN": {"hydrostatic_pressure": {"volume_change_%": [-1.5, 0.0, 1.5], "pressure_GPa": [2.44, 0.0, -2.84], "lowest_form": {"mean_distance_from_S_to_its_4_nearest_Zr_Å": [2.576, 2.583, 2.594], "mean_distance_from_an_empty_site_of_O_to_its_neighbours_Å": [2.26, 2.269, 2.281]}, "saddle": {"mean_distance_from_S_to_its_4_nearest_Zr_Å": [2.429, 2.44, 2.455], "mean_distance_from_an_empty_site_of_O_to_its_neighbours_less_any_that_has_left_its_site_Å": [2.181, 2.191, 2.21]}, "barrier_eV": [2.393, 2.36, 2.288]}, "biaxial_strain_on_(0 0 1)": {"strain_%": [-2.0, -1.0, 0.0, 1.0, 2.0], "stress_GPa": [-7.99, -4.03, 0.0, 3.92, 7.67], "volume_change_per_unit_strain": 0.99, "lowest_form": {"mean_distance_from_S_to_its_4_nearest_Zr_Å": [2.549, 2.566, 2.583, 2.601, 2.619], "mean_distance_from_an_empty_site_of_O_to_its_neighbours_Å": [2.248, 2.256, 2.269, 2.281, 2.295]}, "saddle": {"mean_distance_from_S_to_its_4_nearest_Zr_Å": [2.428, 2.432, 2.44, 2.45, 2.463], "mean_distance_from_an_empty_site_of_O_to_its_neighbours_less_any_that_has_left_its_site_Å": [2.175, 2.178, 2.191, 2.207, 2.225]}, "barrier_eV": [2.303, 2.346, 2.36, 2.357, 2.336]}, "uniaxial_stress_along_[1 0 0]": {"strain_%": [-1.0, 0.0, 1.0], "stress_GPa": [-2.08, 0.0, 2.22], "volume_change_per_unit_strain": 0.52, "lowest_form": {"mean_distance_from_S_to_its_4_nearest_Zr_Å": [2.58, 2.583, 2.588], "mean_distance_from_an_empty_site_of_O_to_its_neighbours_Å": [2.268, 2.269, 2.271]}, "saddle": {"mean_distance_from_S_to_its_4_nearest_Zr_Å": [2.437, 2.44, 2.445], "mean_distance_from_an_empty_site_of_O_to_its_neighbours_less_any_that_has_left_its_site_Å": [2.188, 2.191, 2.197]}, "barrier_eV": [2.307, 2.36, 2.395]}}, "run_times": ["r²SCAN relaxation and search for lower states of the perfect supercell, in the DFT code (144 atoms): 147 s on 8 vCPUs (AMD EPYC).", "r²SCAN relaxation and search for lower states, in the DFT code (143 atoms): 402 s on 8 vCPUs (Intel Xeon).", "r²SCAN relaxations and searches for lower states under strain of the perfect supercell, in the DFT code, 3 runs (144 atoms): 333 to 593 s each on 8 vCPUs (AMD EPYC).", "r²SCAN relaxations and searches for lower states under strain, in the DFT code (143 atoms): 1,889 s on 8 vCPUs (Intel Xeon).", "r²SCAN saddle search and search for lower states, in the DFT code (143 atoms): 591 s on 8 vCPUs (AMD EPYC).", "r²SCAN saddle searches and searches for lower states under strain, in the DFT code (143 atoms): 1,961 s on 8 vCPUs (Intel Xeon).", "HSE06 relaxation and search for lower states of the perfect supercell, in the DFT code (144 atoms): 37 s on one H200.", "HSE06 relaxation and search for lower states, in the DFT code (143 atoms): 33 s on one H100.", "HSE06 saddle search and search for lower states, in the DFT code (143 atoms): 46 s on one H100.", "PBEsol relaxation and search for lower states of the perfect supercell, in the DFT code (144 atoms): 89 s on 8 vCPUs (AMD EPYC).", "PBEsol relaxation and search for lower states, in the DFT code (143 atoms): 102 s on 8 vCPUs (Intel Xeon).", "PBEsol saddle search and search for lower states, in the DFT code (143 atoms): 235 s on 8 vCPUs (Intel Xeon)."]}